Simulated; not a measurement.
{"formula": "Sr3Ir2O9", "space_group": "R-3c", "property": "magnetic ordering temperature, exchange couplings and magnons", "method": {"name": "r²SCAN linear response, with a classical Monte Carlo", "program": "The DFT code and UppASD 6.0.2"}, "notes": ["The spins are turned slightly, with all the electrons free to relax, and the energy is mapped on E = −Σ J e·e over pairs of unit vectors, so a positive J favours parallel spins.", "The magnons are from linear spin-wave theory without anisotropy.", "The Curie–Weiss temperature is much rougher than an ordering temperature, and can have the wrong sign where couplings compete.", "A coupling's neighbours are the number of such pairs that an atom of its first site has, on average.", "With the same couplings, quantum spins S would have mean-field and Curie–Weiss temperatures (S + 1)/S times as large as these classical ones.", "An element's sites are numbered as they come in the structure.", "The values leave out spin–orbit coupling.", "The remaining notes are on the crystal's structure and ground state.", "With spin–orbit coupling a gap in r²SCAN is usually too narrow, so it needn't be nearer the real one than the gap without.", "The magnetic orders were compared without spin–orbit coupling, which is strong on Ir, and can change which is lowest.", "r²SCAN can choose the wrong magnetic order, or give one to a crystal that really has none."], "caution": "The crystal's structure or ground state is in some doubt; see the notes after the results.", "structure": {"cell": {"a": 9.658, "c": 13.531}, "sites": [["Sr", "18e", 0.3347, 0, 0.25], ["Ir", "12c", 0, 0, 0.1472], ["O", "18e", 0.8452, 0, 0.25], ["O", "36f", 0.0022, 0.1707, 0.416]], "relaxed_in": "r²SCAN", "starting_structure": "a calculated one from the Alexandria database"}, "values": {"neel_temperature_K": 136, "mean_field_temperature_K": 300, "curie_weiss_temperature_K": -325, "model_keeps_the_order": true, "magnon_bandwidth_meV": 51, "fastest_magnon_speed_km_per_s": 22, "slowest_magnon_speed_km_per_s": 16, "mean_spins_with_what_they_induce_μB": {"Ir": 2.67}, "chief_couplings": [{"pair": "Ir–Ir", "distance_Å": 2.78, "neighbours": 1, "spins": "opposed", "J_meV": -11.2}, {"pair": "Ir–Ir", "distance_Å": 3.98, "neighbours": 1, "spins": "opposed", "J_meV": -51.5}, {"pair": "Ir–Ir", "distance_Å": 5.6, "neighbours": 3, "spins": "opposed", "J_meV": -3.1}, {"pair": "Ir–Ir", "distance_Å": 5.84, "neighbours": 3, "spins": "opposed", "J_meV": -2.5}, {"pair": "Ir–Ir", "distance_Å": 6.01, "neighbours": 6, "spins": "parallel", "J_meV": -0.34}, {"pair": "Ir–Ir", "distance_Å": 6.77, "neighbours": 2, "spins": "parallel", "J_meV": -0.9}]}, "ground_state": {"method": "r²SCAN", "program": "dft", "energy_above_hull_meV_per_atom": 26, "magnetic_order": "antiferromagnetic"}, "notes_on_the_results": {"notes": ["In this calculation it is an insulator. The moment on O2 (0.36 μB) counts as induced, and not as a spin. Induced moments are by Hirshfeld's partitioning.", "All of one atom's couplings add up to: Ir +77.5 meV. In such a sum each counts as positive where it favours this order. The model fades them out between 7 and 14 Å, and each sum is of the faded ones, though the chief couplings are given whole. In the model, parallel spins lie 81 meV per spin above this order, with the structure held.", "In the model this order is stable against every small turn, so no spiral, canting or other order lies lower.", "The response is on a k-mesh of 54 points, with a smearing of 0.05 eV.", "Moments on 4d and 5d elements, here Ir, often shrink when they're turned far, which this model leaves out.", "The remaining notes are on the crystal's structure and ground state.", "The crystal lies 26 meV per atom above another structure of this formula, one from our own calculations in space group Cm.", "Without a U, the gap in r²SCAN of a compound with moments on an open d shell can be several times too narrow."]}, "run_times": {"this_property": ["r²SCAN single point (28 atoms, 50 k-points, spin-polarised, light settings): 28 s on 4 vCPUs (AMD EPYC).", "r²SCAN single point with exchange couplings (28 atoms, 54 k-points, spin-polarised): 3.3 min on 16 vCPUs (Intel Xeon).", "UppASD, classical Heisenberg Monte Carlo temperature scan with the model's ground state and spin waves (4 spins and 232 couplings per cell, supercells of some thousands of spins): 89 s on 2 vCPUs (AMD EPYC).", "Together these used 58 vCPU-minutes."]}}